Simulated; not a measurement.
{"reaction": "[AlHCl2]2 → 2 AlHCl2", "what": "Splitting the dimer of dichlorohydridoaluminium, in the gas", "about": "Each species is calculated as one uncharged molecule in vacuum, in its lowest form found, whatever its form in a real solid, liquid or vapour. Molecules are chosen to fill series, and some have never been made.", "series": ["Splitting the dimer of MHCl2, in the gas", "Splitting the dimer of AlCl2Z, in the gas"], "method": {"program": "The DFT code, in Gaussian basis sets, with all electrons and scalar relativity (X2C).", "structures": "Shapes, conformers and spins were searched with the learned potential OrbMol-v2. The lowest few of each spin were then relaxed in PBE0-D3(BJ), which also gave the harmonic vibrations. That used x2c-TZVPPall on C and H, and the energies' basis on other atoms.", "energies": "Single points on those structures, each with a search for lower electronic states, in x2c-TZVPPall (quadruple zeta from K on) with added diffuse functions, and with no counterpoise correction. Open shells are unrestricted, and so is a singlet where that lowers it. Each species has the spin that is lowest in ωB97M-V, which is the main method. ωB97M(2) is a double hybrid.", "CCSD(T)": "On restricted Hartree–Fock orbitals, in x2c-TZVPPall, plus MP2's change on going to x2c-QZVPPall with added diffuse functions. Hf to Hg instead have cc-pwCVTZ-PP and cc-pwCVQZ-PP, with core potentials. The valence is correlated, with any shells just under it, and the rest is frozen. It isn't extrapolated to a complete basis.", "thermal_terms": "An ideal gas at 1 bar, of rigid rotors with PBE0-D3(BJ)'s unscaled harmonic vibrations. The entropy of modes under about 100 cm⁻¹ is damped by Grimme's formula. Only one conformer counts, so entropies and free energies of floppy molecules are rough. All the methods share these terms, and the spin–orbit shift.", "charges_and_bond_orders": "Intrinsic charges and spin populations come from the DFT code's own form of intrinsic atomic orbitals, and bond orders are Wiberg–Mayer indices in similar orbitals.", "spin_orbit_coupling": "Only degenerate radicals' first-order lowering is counted, from their PBE0 orbitals, or for a free atom from the DFT code's built-in PBE atom."}, "check_against_measurements": "This reaction counts as unchecked, as the check had too few cases like it. On 20 measured enthalpies of splitting dimers (halides of Li, Na, K, Al, Ga, In, Sn and Fe, and Al2Me6), ωB97M-V is off by a mean of 5 kJ/mol (3.1%), and passes the marks that were set beforehand.", "check_of_the_search": "Of 139 random reactions that were searched again, with 2.5 times the effort and other random starts, 0 of 263 species and 2 of 32 saddles came out over 4 kJ/mol lower. The largest fall in a barrier was 41 kJ/mol (13%). The reaction enthalpies moved by a mean of 0.1 kJ/mol (0.04%). That leaves out 1 whose repeat hadn't ended.", "products_less_reactants": {"enthalpy_at_298_K_kJ_per_mol": {"ωB97M-V": 123.7, "PBE0-D3(BJ)": 129.1, "r²SCAN-D4": 126.3, "ωB97M(2)": 121.4, "CCSD(T)": 122.1}, "agreement": "The 5 values agree on its sign. They span 8 kJ/mol, or 6% of ωB97M-V's.", "its_parts_kJ_per_mol": {"ωB97M-V electronic energy": 129.3, "spin–orbit shift": 0.0, "PBE0-D3(BJ) zero-point energy": -5.3, "heating to 298 K": -0.2}, "PBE0-D3(BJ)_entropy_at_298_K_J_per_mol_K": 172, "ωB97M-V_Gibbs_energy_at_1_bar_kJ_per_mol": {"298 K": 72, "500 K": 36, "700 K": 1}, "D3(BJ)_dispersion's_part_of_PBE0's_value_kJ_per_mol": 15.0}, "ceilings_on_the_rate": {"method": "A rough ceiling, as no path was searched: the equilibrium constant, times the rate at which the two products would rejoin if every collision of hard spheres 5 Å across did so, and at most kT/h. A barrier to rejoining, a change of spin or the need to line up makes the real rate lower, perhaps by powers of ten. It's the forward rate alone, in the high-pressure limit, so a small molecule at a reactor's pressure can be far slower, and a surface far faster. The rates aren't checked against measurements, and an error of 10 kJ/mol changes one 8-fold at 300 °C. The methods share their entropies, whose error can be tenfold too, and isn't in the spread.", "200 °C": {"log10_of_the_rate_per_s": {"ωB97M-V": 4.9, "PBE0-D3(BJ)": 4.3, "r²SCAN-D4": 4.6, "ωB97M(2)": 5.2, "CCSD(T)": 5.1}, "spread_across_methods_in_powers_of_ten": 0.9, "in_ωB97M-V": {"set_by": "the products' parting", "ΔH_kJ_per_mol": 121, "log10_of_the_prefactor_of_exp(−ΔH/RT)_per_s": 18.3}}, "300 °C": {"log10_of_the_rate_per_s": {"ωB97M-V": 7.3, "PBE0-D3(BJ)": 6.8, "r²SCAN-D4": 7.0, "ωB97M(2)": 7.5, "CCSD(T)": 7.4}, "spread_across_methods_in_powers_of_ten": 0.7, "in_ωB97M-V": {"set_by": "the products' parting", "ΔH_kJ_per_mol": 119, "log10_of_the_prefactor_of_exp(−ΔH/RT)_per_s": 18.2}}, "400 °C": {"log10_of_the_rate_per_s": {"ωB97M-V": 8.9, "PBE0-D3(BJ)": 8.5, "r²SCAN-D4": 8.7, "ωB97M(2)": 9.1, "CCSD(T)": 9.0}, "spread_across_methods_in_powers_of_ten": 0.6, "in_ωB97M-V": {"set_by": "the products' parting", "ΔH_kJ_per_mol": 118, "log10_of_the_prefactor_of_exp(−ΔH/RT)_per_s": 18.1}}}, "species": [{"species": "[AlHCl2]2", "name": "dichlorohydridoaluminium dimer", "formula": "H2Al2Cl4", "spin": "singlet", "starts_relaxed": {"by the learned potential": 48, "by DFT, until clearly higher": 6}, "in_PBE0-D3(BJ)": {"bonds_to_the_centre": [{"ligand": "H", "count": 2, "distances_Å": {"Al–H": 1.559}, "bond_order": 0.88, "relaxed_force_constant_N_per_m": 232, "ligand's_intrinsic_charge_e": -0.22}, {"ligand": "Cl", "count": 2, "distances_Å": {"Al–Cl": 2.09}, "bond_order": 0.94, "relaxed_force_constant_N_per_m": 258, "ligand's_intrinsic_charge_e": -0.37}, {"ligand": "Cl", "count": 2, "binds": "bridging", "distances_Å": {"Al–Cl": [2.282, 2.283]}, "sum_of_those_bonds'_orders": 1.1, "ligand's_intrinsic_charge_e": -0.26}], "angles_degrees": {"Cl–Al–Cl": [91, 108], "Cl–Al–H": [110, 123]}, "distance_between_the_centres_Å": 3.2, "bond_order_between_the_centres": 0.04, "centre's_charge_e": {"intrinsic": 0.85, "Bader": 2.35}, "dipole_moment_D": 0.01, "highest_filled_level_eV": -9.15, "orbital_gap_eV": 8.24, "zero_point_energy_kJ_per_mol": 57.2, "entropy_at_298_K_J_per_mol_K": 405, "strongest_harmonic_infrared_bands_[cm⁻¹,km/mol]": [[354, 170], [529, 125], [592, 278], [609, 479], [2015, 209]], "atoms_Å": "Al 0.000 0.000 0.000; H 0.339 -0.469 -1.448; Cl -1.951 0.168 0.729; Cl 1.240 -1.162 1.523; Al 2.362 0.763 2.019; H 2.025 1.232 3.468; Cl 4.312 0.594 1.287; Cl 1.121 1.925 0.496"}}, {"species": "AlHCl2", "name": "dichlorohydridoaluminium", "formula": "HAlCl2", "spin": "singlet", "starts_relaxed": {"by the learned potential": 16, "by DFT, until clearly higher": 3}, "in_PBE0-D3(BJ)": {"bonds_to_the_centre": [{"ligand": "H", "count": 1, "distances_Å": {"Al–H": 1.561}, "bond_order": 0.88, "relaxed_force_constant_N_per_m": 231, "ligand's_intrinsic_charge_e": -0.23}, {"ligand": "Cl", "count": 2, "distances_Å": {"Al–Cl": 2.081}, "bond_order": 0.97, "relaxed_force_constant_N_per_m": 269, "ligand's_intrinsic_charge_e": -0.36}], "angles_degrees": {"Cl–Al–Cl": [118], "Cl–Al–H": [121]}, "centre's_charge_e": {"intrinsic": 0.96, "Bader": 2.33}, "dipole_moment_D": 1.05, "highest_filled_level_eV": -9.34, "orbital_gap_eV": 7.85, "zero_point_energy_kJ_per_mol": 25.9, "entropy_at_298_K_J_per_mol_K": 289, "strongest_harmonic_infrared_bands_[cm⁻¹,km/mol]": [[450, 102], [481, 42], [583, 36], [655, 290], [2009, 100]], "atoms_Å": "Al 0.000 0.000 0.000; H 0.319 0.929 -1.214; Cl 1.432 -0.376 1.463; Cl -1.868 -0.896 0.199"}}], "notes_on_the_results": {"remarks": ["The dimer is bridged by 2 Cl."]}, "run_times": ["search over shapes, conformers and spins, with the learned potential OrbMol-v2, 2 runs (4 to 8 atoms): 21 to 60 s each on 4 vCPUs (AMD EPYC).", "PBE0-D3(BJ) relaxations and vibrations, in the DFT code, 2 runs (4 to 8 atoms): 48 to 391 s each on 4 vCPUs (AMD EPYC).", "single points in four functionals, with PBE0's charges and bond orders, in the DFT code, 2 runs (4 to 8 atoms): 25 to 79 s each on 4 vCPUs (AMD EPYC).", "CCSD(T) in a triple-zeta basis, and MP2 in a quadruple-zeta one, in the DFT code (8 atoms): 37 s on 16 vCPUs (AMD EPYC).", "CCSD(T) in a triple-zeta basis, and MP2 in a quadruple-zeta one, in the DFT code (4 atoms): 13 s on 4 vCPUs (AMD EPYC)."]}